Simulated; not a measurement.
{"formula": "Ag2ZnGeS4", "space_group": "I-4", "property": "point defect", "of": {"defect": "V on Zn's site"}, "method": {"name": "HSE06 supercell at one k-point, with the atoms held where r²SCAN left them after a search in PBEsol, and corrected for its size", "program": "VASP 6.6.1, with our DFT code for the band gap and the permittivities, and pydefect 0.10.1 for the correction", "known_error": "Twelve levels of V to Ni in five semiconductors, none an oxide or halide, lay 0.2 eV too near the valence band on average and up to 0.75."}, "notes": ["Charges from +3 to −3 were calculated, in a supercell of 48 atoms whose images lie 10.5 Å apart. There, at one mean-value k-point, away from Γ, VASP relaxed 38 defect structures with PBEsol, and then, with r²SCAN, the best at each charge that the defect held. A relaxation stops, often at its first step in the second functional, once it is predicted to gain under 4 meV more in the first or 8 meV in the second, and that gain is counted. One that runs out of steps may have up to 50 meV left. The size correction (after Kumagai and Oba) uses a static permittivity of 9.1 to 9.2 by axis.", "VASP then ran HSE06 on four of the defect's structures and on the perfect cell, with the atoms held. Those are the states that were stable in r²SCAN or might become so, with any other spin that lay lowest in PBEsol but that neither of the two could hold, and the hybrid hasn't tested any other charge. The valence-band top is the perfect cell's highest level, moved by r²SCAN's step from its k-point to the true top, and the gap of 2.2 eV is HSE06's by our DFT code.", "Where V has a partly filled d or f shell, its levels are less sure, since its structures and spins come from semilocal functionals, and a hybrid too can misplace such a shell.", "Only the nearest neighbours are listed, so longer bonds may be left out.", "The remaining notes are on the crystal's structure and ground state.", "r²SCAN puts Cu's and Ag's filled d levels too high, so such a compound's gap is typically 0.6 to 1.1 eV too narrow, and can close."], "values": {"host_band_gap_eV": 2.16, "stable_charges": [1, 0], "transition_levels": [{"charges": "+1/0", "above_valence_band_eV": 1.36, "below_conduction_band_eV": 0.79}]}, "structure": {"cell": {"a": 5.743, "c": 10.414}, "sites": [["Ag", "2a", 0, 0, 0], ["Ag", "2c", 0, 0.5, 0.25], ["Zn", "2b", 0, 0, 0.5], ["Ge", "2d", 0, 0.5, 0.75], ["S", "8g", 0.2101, 0.2598, 0.6275]], "relaxed_in": "r²SCAN", "starting_structure": "a calculated one from the Materials Project"}, "ground_state": {"method": "r²SCAN", "program": "our DFT code", "energy_above_hull_meV_per_atom": 0, "magnetic_order": "none"}, "notes_on_the_results": {"notes": ["As the Fermi level rises through the gap, the defect's charge goes from +1 to 0. (+1/0) lies 1.36 eV above the valence-band top and 0.79 eV below the conduction-band bottom. No negative state was found to be stable in the gap.", "Counting from the valence-band top, the study from r²SCAN's energies, in the same gap, has (+2/+1) at 0.12 eV; (+1/0) at 1.49 eV.", "At a charge of +1, with two unpaired electrons and 91% of the atoms' spin on one V, it has 4 S at 2.32 Å, where Zn had 4 S at 2.33 Å. At a charge of 0, with three unpaired electrons and 91% of the atoms' spin on one V, it has 4 S at 2.37 Å, where Zn had 4 S at 2.33 Å."]}, "run_times": {"this_property": ["Our DFT code, r²SCAN single point (8 atoms, 4×4×4 k-mesh): 9 s on 4 vCPUs (Intel Xeon Platinum 8375C).", "Our DFT code, HSE06 single point with band energies (8 atoms, 5×5×5 k-mesh, bands at 2 k-points): 73 s on 16 vCPUs (AMD EPYC).", "Our DFT code, r²SCAN single point with band energies (8 atoms, 5×5×5 k-mesh, bands at 4 k-points): 8 s on 4 vCPUs (AMD EPYC).", "Our DFT code, r²SCAN DFPT Γ-point phonons, permittivity and Born charges with their ground state (8 atoms, 128 k-points, further k-points of its own for the field's response): 2.9 min on 4 vCPUs (Intel Xeon Platinum 8375C).", "pydefect, finite-size charge corrections, 47 runs: 1 to 4 s each on 4 vCPUs, summing to 1.9 min.", "Its runs, timed or not, include those on the perfect crystal, and the semilocal search for the defect's structures."]}}